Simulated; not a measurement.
{"formula": "Pd4Au3Ge", "space_group": "I4/mmm", "property": "relaxed structure and formation energy", "method": {"name": "r²SCAN", "program": "dft", "known_error": "On alloys and other crystals with few anions or none in our tests, it missed measured formation enthalpies by 0.05 eV per atom and volumes by 1.5% on average. Its competing phases and elements may have used any of our builds. Put on one zero, their energies agreed within 0.13 meV per atom in nine of ten, but about one magnetic run in fifty ended in another state."}, "notes": ["A learned potential took the relaxation's first steps, and DFT finished it. No distortion of lower symmetry was looked for, except any that an order of spins or orbitals brings, so the crystal may be unstable against one.", "The values with spin–orbit coupling rest on a further run, with no atom moved. All the others leave it out.", "The hull is built from a list of measured and predicted phases of these elements, in the same method. Most of those were relaxed by a learned potential and then loosely by DFT, which in a few left the potential's cell as it was.", "In our tests the cohesive energies of 22 transition metals missed by 0.4 eV per atom on average, and a compound carries its elements' errors in proportion.", "The states at the Fermi level are averaged over about 0.1 eV.", "A label such as Au1 counts that element's sites, in the structure's order.", "The formation energy is relative to fcc Pd (ferromagnetic in r²SCAN, unlike the real metal; the moments lower that metal by about 10 meV per Pd atom), fcc Au and diamond Ge.", "Our list of phases has no other structure of this formula, so none was compared."], "structure": {"cell": {"a": 4.213, "c": 14.319}, "sites": [["Pd", "8g", 0, 0.5, 0.1174], ["Au", "2a", 0, 0, 0], ["Au", "4e", 0, 0, 0.249], ["Ge", "2b", 0, 0, 0.5]], "relaxed_in": "r²SCAN", "before_relaxation": {"source": "a calculated one from the Alexandria database", "space_group": "I4/mmm", "cell": {"a": 4.203, "c": 14.805}, "sites": [["Pd", "8g", 0, 0.5, 0.118], ["Au", "2a", 0, 0, 0], ["Au", "4e", 0, 0, 0.2489], ["Ge", "2b", 0, 0, 0.5]]}}, "values": {"formation_energy_eV_per_atom": -0.198, "energy_above_hull_meV_per_atom": 70, "cohesive_energy_eV_per_atom": 4.02, "band_gap_eV": 0.0, "states_at_fermi_level_per_eV_per_atom": 0.41, "unenhanced_sommerfeld_coefficient_mJ_per_K2_per_mol_of_atoms": 0.98, "density_g_per_cm3": 14.23, "volume_Å3_per_atom": 15.89, "magnetic_order": "none", "formation_energy_with_spin_orbit_eV_per_atom": -0.201, "band_gap_with_spin_orbit_eV": 0.0, "states_at_fermi_level_with_spin_orbit_per_eV_per_atom": 0.42, "dimensions_of_bonding": 3, "is_polar": false, "nearest_neighbours_Å": {"Pd–Au": 2.7, "Pd–Ge": 2.7}, "neighbours": {"Pd": "6 Au (2 at 2.70, 2 at 2.83 and 2 at 2.85 Å), 2 Ge at 2.70 Å and 4 Pd at 2.98 Å", "Au1": "8 Pd at 2.70 Å and 4 Ge at 2.98 Å [distorted cuboctahedron]", "Au2": "8 Pd (4 at 2.83 and 4 at 2.85 Å) and 4 Au at 2.98 Å [cuboctahedron]", "Ge": "8 Pd at 2.70 Å and 4 Au at 2.98 Å [distorted cuboctahedron]"}, "lowest_mixture_of_other_formulas": [{"formula": "Pd21Ge8", "space_group": "I4_1/a", "share_of_atoms": 0.453, "formation_energy_eV_per_atom": -0.468, "structure_is_from": "the Materials Project"}, {"formula": "Pd3Au8", "space_group": "C2/m", "share_of_atoms": 0.297, "formation_energy_eV_per_atom": -0.099, "structure_is_from": "Alexandria"}, {"formula": "Pd4Au7", "space_group": "P-1", "share_of_atoms": 0.25, "formation_energy_eV_per_atom": -0.107, "structure_is_by_analogy": true}], "energy_above_that_mixture_meV_per_atom": 70}, "notes_on_the_results": {"notes": ["No lower state came from starting with parallel spins."]}, "run_times": {"relaxation_and_ground_state": ["The learned potential PET-MAD, first guess at the structure, which DFT may not use (8 atoms): 15 s on 4 vCPUs (Intel Xeon).", "r²SCAN single point, 5 runs (8 atoms): from 7 s (243 k-points, light settings) to 17 s (800 k-points) on 4 vCPUs (AMD EPYC), summing to 53 s.", "r²SCAN relaxation (8 atoms, 400 k-points, 6 steps): 24 s on 4 vCPUs (AMD EPYC).", "r²SCAN single point with band energies (8 atoms, 400 k-points, bands at 172 k-points): 23 s on 4 vCPUs (AMD EPYC).", "r²SCAN single point with density of states (8 atoms, 147 k-points, 1,176-point k-mesh for the density of states): 15 s on 4 vCPUs (AMD EPYC).", "r²SCAN+SOC single point with density of states (8 atoms, 147 k-points, 1,176-point k-mesh for the density of states): 11 s on 16 vCPUs (AMD EPYC).", "Together these used 12 vCPU-minutes."]}}